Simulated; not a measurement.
{"formula": "AgCu8Se6", "space_group": "R-3", "property": "relaxed structure and formation energy", "method": {"name": "r²SCAN", "program": "dft", "known_error": "On compounds other than oxides and halides in our tests, it missed measured formation enthalpies by 0.06 eV per atom and volumes by 1.6% on average. Its competing phases and elements may have used any of our builds. Put on one zero, their energies agreed within 0.13 meV per atom in nine of ten, but about one magnetic run in fifty ended in another state."}, "notes": ["The hull is built from a list of measured and predicted phases of these elements, in the same method. Most of those were relaxed by a learned potential and then loosely by DFT, which in a few left the potential's cell as it was.", "In our tests the cohesive energies of 22 transition metals missed by 0.4 eV per atom on average, and a compound carries its elements' errors in proportion.", "The states at the Fermi level are averaged over about 0.1 eV.", "A label such as Cu1 counts that element's sites, in the structure's order.", "The formation energy is relative to fcc Ag, fcc Cu and trigonal Se.", "Our list of phases has no other structure of this formula, so none was compared."], "structure": {"cell": {"a": 6.803, "c": 20.821}, "sites": [["Ag", "3a", 0, 0, 0], ["Cu", "6c", 0, 0, 0.4357], ["Cu", "18f", 0.0151, 0.2843, 0.1379], ["Se", "18f", 0.0065, 0.6805, 0.7452]], "relaxed_in": "r²SCAN", "before_relaxation": {"source": "a calculated one from the Alexandria database", "space_group": "R-3", "cell": {"a": 6.779, "c": 21.451}, "sites": [["Ag", "3a", 0, 0, 0], ["Cu", "6c", 0, 0, 0.4358], ["Cu", "18f", 0.026, 0.2623, 0.1426], ["Se", "18f", 0.0091, 0.6858, 0.7445]]}}, "values": {"formation_energy_eV_per_atom": -0.124, "energy_above_hull_meV_per_atom": 62, "cohesive_energy_eV_per_atom": 3.4, "band_gap_eV": 0.0, "states_at_fermi_level_per_eV_per_atom": 0.64, "unenhanced_sommerfeld_coefficient_mJ_per_K2_per_mol_of_atoms": 1.5, "density_g_per_cm3": 6.51, "volume_Å3_per_atom": 18.54, "magnetic_order": "none", "dimensions_of_bonding": 3, "is_polar": false, "nearest_neighbours_Å": {"Cu–Se": 2.39, "Ag–Se": 2.8}, "neighbours": {"Ag": "6 Se at 2.80 Å [AgSe₆ octahedron]", "Cu1": "3 Se at 2.39 Å and 4 Cu (3 at 2.52 and 1 at 2.68 Å)", "Cu2": "4 Se (1 at 2.42, 2 at 2.46 and 1 at 2.93 Å) and 4 Cu (1 at 2.48, 1 at 2.52 and 2 at 2.69 Å)", "Se": "5 Cu (4 at 2.39 to 2.46 and 1 at 2.93 Å) and 1 Ag at 2.80 Å"}, "shortest_distances_of_other_pairs_Å": {"Ag–Cu": 3.43}, "lowest_mixture_of_other_formulas": [{"formula": "Cu3Se2", "space_group": "P-42_1m", "share_of_atoms": 0.833, "formation_energy_eV_per_atom": -0.191, "structure_is_from": "the Materials Project"}, {"formula": "Ag2Se", "space_group": "P2_12_12_1", "share_of_atoms": 0.1, "formation_energy_eV_per_atom": -0.132, "structure_is_from": "the Materials Project"}, {"formula": "CuSe", "space_group": "P-3m1", "share_of_atoms": 0.067, "formation_energy_eV_per_atom": -0.203, "structure_is_from": "our own calculations"}], "energy_above_that_mixture_meV_per_atom": 62}, "notes_on_the_results": {"notes": ["DFT reaches this structure both by itself and after a learned potential has taken the relaxation's first steps. No distortion of lower symmetry was looked for, except any that an order of spins or orbitals brings, so the crystal may be unstable against one.", "Through its 6 Se, Ag shares edges with 6 Cu, and corners with 18 Cu. Through its 3 Se, Cu1 shares edges with 3 Cu, and corners with 3 Ag and 6 Cu (Cu–Se–Cu 79 to 136°). Through its 4 Se, Cu2 shares edges with 1 Ag and 4 Cu, and corners with 2 Ag and 8 Cu (Cu–Se–Cu 79 to 136°).", "No lower state came from starting with parallel or opposed spins."]}, "run_times": {"relaxation_and_ground_state": ["The learned potential PET-MAD, first guess at the structure, which DFT may not use (15 atoms): 21 s on 4 vCPUs (AMD EPYC).", "r²SCAN single point, 3 runs (15 atoms): from 6 s (100 k-points, light settings) to 13 s (50 k-points, spin-polarised) on 4 vCPUs (AMD EPYC), summing to 30 s.", "r²SCAN single point, 9 runs: from 5 s to 20 s (both of those: 15 atoms, 100 k-points, spin-polarised, light settings) on 16 vCPUs, summing to 98 s.", "r²SCAN relaxation, 2 runs (15 atoms): 12 s (4×4×4 k-mesh, 6 steps) and 33 s (196 k-points, 8 steps) on 16 vCPUs.", "r²SCAN single point with band energies (15 atoms, 196 k-points, bands at 138 k-points): 13 s on 16 vCPUs (AMD EPYC).", "Together these used 45 vCPU-minutes."]}}